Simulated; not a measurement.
{"formula": "TbCuPb", "space_group": "P6_3mc", "property": "Bader charges", "method": {"name": "r²SCAN, with Bader's analysis of the density", "program": "our DFT code", "known_error": "In our tests on ten compounds of lanthanides with 4f in the core, our DFT code's charge on the lanthanide was 0.03 to 0.08 e higher than VASP's, and no other element's differed by more."}, "notes": ["A Bader charge is not an oxidation state: in a salt it's usually smaller, and in an alloy it also counts how the atoms share the space.", "Our own script averages the atoms' charges, and gives any maximum of the density on a bond between two like atoms of a non-metal or metalloid to those atoms.", "Electrons between the atoms, as in an electride, count as an atom's unless the density has a maximum there.", "The values leave out spin–orbit coupling.", "The remaining notes are on the crystal's structure and ground state.", "A real form can lie above another if it is made at high pressure or temperature. DFT can also misrank two forms, as r²SCAN puts rutile above anatase, and hcp Co above bcc.", "Tb is calculated as trivalent, with its 4f electrons held in the core, so their moment and levels are left out. Its PAW file is pslibrary's, regenerated with an added f projector that was set by agreement with VASP.", "The ground state's values with spin–orbit coupling are our DFT code's without it, plus the changes that VASP finds in r²SCAN, since our DFT code can't add it with our PAW files that hold 4f electrons in the core."], "structure": {"cell": {"a": 4.58, "c": 7.401}, "sites": [["Tb", "2a", 0, 0, 0], ["Cu", "2b", "1/3", "2/3", 0.1707], ["Pb", "2b", "1/3", "2/3", 0.7696]], "relaxed_in": "r²SCAN", "starting_structure": "a calculated one from the Materials Project"}, "values": {"mean_charges_e": {"Tb": 1.51, "Cu": -0.52, "Pb": -0.99}, "mean_basin_volumes_Å3": {"Tb": 18.3, "Cu": 18.3, "Pb": 30.6}}, "ground_state": {"method": "r²SCAN", "program": "our DFT code", "energy_above_hull_meV_per_atom": 27, "magnetic_order_without_4f_moments": "none"}, "notes_on_the_results": {"notes": ["The remaining notes are on the crystal's structure and ground state.", "The crystal lies 27 meV per atom above another structure of this formula, one built by analogy with a form of TbAuPb, in space group F-43m."]}, "run_times": {"this_property": ["Our DFT code, r²SCAN single point with Bader charges (6 atoms, 847 k-points): 28 s on 4 vCPUs (AMD EPYC)."]}}